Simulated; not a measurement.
{"material": "amorphous Al₀.₈P₀.₂O₁.₇ on Si", "family": "amorphous insulators on silicon, germanium and other cubic channels", "design": {"channel": "Si", "host": "Al", "guest": "P", "share": 0.2, "nitrogen": 0}, "what": "one periodic stack of amorphous Al₀.₈P₀.₂O₁.₇ and Si(001), with two interfaces", "formula": "Al40O101P10Si88", "method": "A stack is periodic, with two abrupt interfaces on Si(001), and has no native oxide, interlayer, hydrogen or fixed charge. The insulator has just enough extra anions to take the electrons of the faces' cut bonds. The insulator was melted and quenched between the faces by the learned potential PET-MAD, with every mass set to 25 u, under restraints that keep the channel whole, its back bonds free of anions, the anions apart and the film unpolarised. Then r²SCAN relaxed it for up to about eight steps at one k-point, with the channel's inner planes held, and lined up the two sides by the potentials at their atoms. The insulator's edges are medians over 6 cells of the glass alone, which PET-MAD quenched and r²SCAN relaxed. They are from PBE0 with 1/ε∞ of exact exchange, in one snapshot of PET-MAD's zero-point and 300 K vibrations. The channel's edges are HSE06's at r²SCAN's lattice, with the valence edge raised as spin–orbit coupling raises r²SCAN's. The code is our DFT code, but for the channel's lattice and spin–orbit shift and the glass's ε∞, which are VASP's.", "check_against_measurements": {"summary": "This method failed its check, against internal photoemission from one group on 12 channels and photoemission from seven groups on silicon. Between channels, a change in the insulator's conduction edge over the channel's valence edge was 0.68 eV off (root mean square), where 0.5 was allowed and predicting no change gives 0.70. A change of insulator was 0.69 eV off for electrons, against 0.64, and 0.87 for holes, against 0.92. Without silica, both were about twice as far off as predicting no change. Against internal photoemission, the conduction edges of insulators other than silica lay 0.5 eV too low on silicon, on average, and 0.5 eV too high on germanium. Barriers for holes were 0.7 eV too high on average, and Al₂O₃'s and HfO₂'s on silicon 0.9 to 2.3 eV too high. Nine of the alloy channels weren't compared, SiGe among them. The channel's gap, which the barrier for electrons subtracts, is unchecked, as are the density, the permittivity and the bonds.", "properties": {}}, "caveats": ["The potential feels no long-range field, and it sets where the ions near the interface end up, and so the interface's dipole. Melting eight pairs again in r²SCAN moved their mean barriers by up to 0.7 eV, and the standard errors leave that out.", "A stack has a gap if r²SCAN gives it over 0.3 eV at its one k-point. The others are averaged in, and the mean is unsound if they are the majority.", "By our own rule, a cell is partly crystallised if its cations' strongest Bragg peak is over half a perfect crystal's. Glassy ones have 0.15 to 0.4 of it, and some lie between.", "The hybrid's gaps of these glasses can miss those of real films by about 2 eV either way. Silica's is 9.9 eV against a measured 8.9 (Afanas'ev and Stesmans, 2000)."], "why_null": "On silicon, melts by this potential put the conduction edges of Al₂O₃, AlN and ZrO₂ 0.9 to 1.7 eV below those from internal photoemission, so such melts' barriers are left null where the cations are mostly Al or mostly Zr.", "against_photoemission": "This very pair wasn't compared. In the check's Al₂O₃ on Si, the insulator's conduction edge over the channel's valence edge is 1.37 eV below the median of 4 series of measurements (whose values span 0.6 eV), and the barrier for holes is 1.87 eV above the median of 6 series of measurements (whose values span 1.0 eV). This design may miss by another amount.", "this_stack": {"electron_barrier_ev": null, "hole_barrier_ev": null, "r2scan_gap_at_one_k_point_ev": 0.257}, "mean_of_all_stacks": {"electron_barrier_ev": null, "hole_barrier_ev": null, "percent_with_a_gap": 30.0}, "partly_crystallised": false, "strongest_bragg_peak_of_the_cations": 0.17, "mean_atom_of_the_channel_faces": {"bonds_to_insulator_anions": 2.125, "bonds_to_insulator_cations": 0.0, "bonds_along_the_face": 0.0, "share_with_under_four_bonds": 0.0}, "largest_force_left_ev_angstrom": 0.552, "quench_ps": 13.8, "structure_from_learned_potential": {"lattice_angstrom": [[10.88, 0.0, 0.0], [0.0, 10.88, 0.0], [0.0, 0.0, 34.132]], "sites_fractional": [["Si", 0.0366, 0.0296, 0.4049], ["Si", 0.2414, 0.235, 0.3974], ["Si", 0.0411, 0.5432, 0.3982], ["Si", 0.2494, 0.7331, 0.3873], ["Si", 0.4333, 0.945, 0.4048], ["Si", 0.7325, 0.2259, 0.4071], ["Si", 0.5778, 0.5428, 0.414], ["Si", 0.7721, 0.7379, 0.4107], ["Si", 0.1295, 0.3803, 0.3602], ["Si", 0.3763, 0.1135, 0.3602], ["Si", 0.1215, 0.8807, 0.3586], ["Si", 0.3914, 0.6097, 0.3562], ["Si", 0.6316, 0.3818, 0.3661], ["Si", 0.8795, 0.1265, 0.3651], ["Si", 0.5933, 0.8934, 0.359], ["Si", 0.8832, 0.6335, 0.3603], ["Si", 0.9979, 0.2529, 0.3213], ["Si", 0.2488, 0.0007, 0.3181], ["Si", 0.9988, 0.7569, 0.3184], ["Si", 0.2538, 0.499, 0.3181], ["Si", 0.5028, 0.253, 0.3225], ["Si", 0.7492, 0.0031, 0.3227], ["Si", 0.4985, 0.7493, 0.318], ["Si", 0.7539, 0.5006, 0.3217], ["Si", 0.125, 0.125, 0.2789], ["Si", 0.375, 0.375, 0.2789], ["Si", 0.125, 0.625, 0.2789], ["Si", 0.375, 0.875, 0.2789], ["Si", 0.625, 0.125, 0.2789], ["Si", 0.875, 0.375, 0.2789], ["Si", 0.625, 0.625, 0.2789], ["Si", 0.875, 0.875, 0.2789], ["Si", 0.0, 0.0, 0.2391], ["Si", 0.25, 0.25, 0.2391], ["Si", 0.0, 0.5, 0.2391], ["Si", 0.25, 0.75, 0.2391], ["Si", 0.5, 0.0, 0.2391], ["Si", 0.75, 0.25, 0.2391], ["Si", 0.5, 0.5, 0.2391], ["Si", 0.75, 0.75, 0.2391], ["Si", 0.125, 0.375, 0.1992], ["Si", 0.375, 0.125, 0.1992], ["Si", 0.125, 0.875, 0.1992], ["Si", 0.375, 0.625, 0.1992], ["Si", 0.625, 0.375, 0.1992], ["Si", 0.875, 0.125, 0.1992], ["Si", 0.625, 0.875, 0.1992], ["Si", 0.875, 0.625, 0.1992], ["Si", 0.0, 0.25, 0.1594], ["Si", 0.25, 0.0, 0.1594], ["Si", 0.0, 0.75, 0.1594], ["Si", 0.25, 0.5, 0.1594], ["Si", 0.5, 0.25, 0.1594], ["Si", 0.75, 0.0, 0.1594], ["Si", 0.5, 0.75, 0.1594], ["Si", 0.75, 0.5, 0.1594], ["Si", 0.125, 0.125, 0.1195], ["Si", 0.375, 0.375, 0.1195], ["Si", 0.125, 0.625, 0.1195], ["Si", 0.375, 0.875, 0.1195], ["Si", 0.625, 0.125, 0.1195], ["Si", 0.875, 0.375, 0.1195], ["Si", 0.625, 0.625, 0.1195], ["Si", 0.875, 0.875, 0.1195], ["Si", 0.0038, 0.9979, 0.0794], ["Si", 0.2575, 0.242, 0.0802], ["Si", 0.0017, 0.4963, 0.0806], ["Si", 0.2537, 0.7493, 0.0793], ["Si", 0.501, 0.9996, 0.0788], ["Si", 0.7507, 0.2489, 0.0789], ["Si", 0.5025, 0.4987, 0.0801], ["Si", 0.7503, 0.7486, 0.0812], ["Si", 0.1254, 0.3648, 0.0435], ["Si", 0.3889, 0.1287, 0.0369], ["Si", 0.1462, 0.8864, 0.0393], ["Si", 0.3745, 0.6192, 0.0402], ["Si", 0.6339, 0.382, 0.0396], ["Si", 0.8647, 0.1119, 0.0397], ["Si", 0.6212, 0.8671, 0.0411], ["Si", 0.8785, 0.6245, 0.043], ["Si", 0.018, 0.2155, 0.007], ["Si", 0.2482, 0.0346, 0.993], ["Si", 0.9959, 0.7699, 0.0097], ["Si", 0.2696, 0.4661, 0.0046], ["Si", 0.4966, 0.2787, 0.9986], ["Si", 0.7665, 0.9555, 0.9989], ["Si", 0.5152, 0.7268, 0.0009], ["Si", 0.7371, 0.5292, 0.9999], ["O", 0.9108, 0.6861, 0.8279], ["O", 0.9069, 0.931, 0.5141], ["O", 0.9861, 0.1055, 0.9042], ["O", 0.0124, 0.5396, 0.9136], ["O", 0.2209, 0.0881, 0.8658], ["O", 0.2599, 0.3307, 0.8282], ["O", 0.3154, 0.161, 0.637], ["O", 0.7975, 0.4822, 0.9597], ["O", 0.667, 0.1642, 0.8824], ["O", 0.8201, 0.7262, 0.4584], ["Al", 0.9188, 0.3389, 0.802], ["Al", 0.6213, 0.0078, 0.869], ["O", 0.9551, 0.4536, 0.8393], ["O", 0.9096, 0.7774, 0.9048], ["P", 0.7086, 0.6936, 0.5534], ["O", 0.415, 0.1366, 0.8096], ["O", 0.2046, 0.9682, 0.5042], ["O", 0.7893, 0.2922, 0.4486], ["Al", 0.588, 0.1936, 0.5487], ["Al", 0.8396, 0.9031, 0.4625], ["Al", 0.058, 0.0754, 0.8473], ["O", 0.9498, 0.2492, 0.9642], ["O", 0.4368, 0.9477, 0.7687], ["O", 0.0544, 0.2996, 0.4722], ["O", 0.5032, 0.1965, 0.5931], ["O", 0.38, 0.3717, 0.9915], ["O", 0.7159, 0.6127, 0.7183], ["O", 0.4494, 0.9886, 0.4493], ["Al", 0.0464, 0.7021, 0.9214], ["O", 0.4109, 0.4961, 0.8221], ["O", 0.9232, 0.2584, 0.6573], ["Al", 0.6775, 0.3756, 0.4822], ["Al", 0.323, 0.0688, 0.5163], ["O", 0.3036, 0.3003, 0.5817], ["O", 0.3599, 0.4805, 0.6813], ["Al", 0.3433, 0.0735, 0.901], ["O", 0.1671, 0.3878, 0.7061], ["O", 0.536, 0.4225, 0.8867], ["O", 0.1386, 0.3761, 0.5353], ["P", 0.1217, 0.2601, 0.5098], ["O", 0.0995, 0.5083, 0.7749], ["O", 0.658, 0.6084, 0.5858], ["O", 0.6422, 0.1269, 0.4269], ["O", 0.2818, 0.4793, 0.8923], ["O", 0.2515, 0.2103, 0.5017], ["O", 0.0428, 0.1537, 0.5263], ["Al", 0.561, 0.5098, 0.5529], ["Al", 0.1517, 0.4559, 0.921], ["O", 0.9954, 0.2801, 0.7594], ["O", 0.0334, 0.0696, 0.6367], ["Al", 0.8046, 0.2191, 0.8583], ["O", 0.2969, 0.0328, 0.9483], ["O", 0.1429, 0.1091, 0.7966], ["O", 0.4094, 0.5139, 0.565], ["O", 0.5075, 0.636, 0.7502], ["P", 0.5924, 0.6782, 0.7162], ["O", 0.3303, 0.4496, 0.7531], ["O", 0.4412, 0.5137, 0.4364], ["O", 0.8711, 0.3084, 0.9015], ["O", 0.3532, 0.4263, 0.4957], ["Al", 0.3349, 0.1307, 0.6863], ["Al", 0.0379, 0.5789, 0.818], ["O", 0.4549, 0.789, 0.9627], ["O", 0.4813, 0.9609, 0.8947], ["O", 0.5921, 0.9978, 0.8195], ["Al", 0.3818, 0.3855, 0.8636], ["O", 0.6264, 0.6283, 0.9902], ["O", 0.6084, 0.4178, 0.7632], ["O", 0.8862, 0.867, 0.9996], ["O", 0.7552, 0.9142, 0.8715], ["O", 0.3208, 0.7635, 0.7105], ["O", 0.7585, 0.5333, 0.8798], ["O", 0.7547, 0.2771, 0.8128], ["O", 0.3196, 0.315, 0.4318], ["P", 0.362, 0.1809, 0.5951], ["O", 0.9867, 0.9873, 0.4497], ["Al", 0.8622, 0.477, 0.9133], ["Al", 0.2661, 0.1714, 0.8225], ["Al", 0.3007, 0.4136, 0.5452], ["O", 0.5601, 0.2452, 0.9571], ["O", 0.1119, 0.6554, 0.7097], ["Al", 0.8977, 0.8308, 0.8538], ["O", 0.4205, 0.0029, 0.6898], ["O", 0.242, 0.6964, 0.6497], ["O", 0.1854, 0.7267, 0.8998], ["Al", 0.0512, 0.0038, 0.5017], ["P", 0.4097, 0.3902, 0.4572], ["O", 0.9656, 0.5046, 0.4369], ["Al", 0.4443, 0.8873, 0.7207], ["O", 0.9511, 0.1989, 0.8365], ["P", 0.9668, 0.1861, 0.6216], ["O", 0.0535, 0.7177, 0.9709], ["O", 0.1893, 0.1049, 0.711], ["O", 0.1928, 0.5014, 0.9669], ["O", 0.1208, 0.8708, 0.685], ["P", 0.5062, 0.0517, 0.7885], ["O", 0.7885, 0.8856, 0.4119], ["O", 0.1454, 0.1316, 0.4157], ["O", 0.1496, 0.6431, 0.4115], ["O", 0.6265, 0.6325, 0.5182], ["O", 0.1948, 0.601, 0.8307], ["P", 0.1905, 0.7507, 0.6884], ["Al", 0.0712, 0.0256, 0.6848], ["Al", 0.7621, 0.8342, 0.9176], ["O", 0.8352, 0.4827, 0.782], ["O", 0.7194, 0.1062, 0.5535], ["Al", 0.921, 0.3822, 0.4645], ["Al", 0.3777, 0.633, 0.6705], ["Al", 0.5778, 0.0569, 0.4685], ["O", 0.5326, 0.6527, 0.6757], ["O", 0.1278, 0.1248, 0.9932], ["Al", 0.5335, 0.5325, 0.7895], ["O", 0.639, 0.7314, 0.9086], ["O", 0.6989, 0.9607, 0.4853], ["Al", 0.084, 0.1466, 0.7509], ["Al", 0.7573, 0.9653, 0.5345], ["O", 0.9645, 0.0988, 0.7169], ["O", 0.637, 0.597, 0.8249], ["O", 0.3367, 0.8316, 0.4117], ["O", 0.439, 0.678, 0.8813], ["O", 0.8353, 0.6681, 0.5362], ["Al", 0.9118, 0.272, 0.7108], ["Al", 0.0639, 0.5032, 0.7243], ["O", 0.1047, 0.3021, 0.9138], ["O", 0.5934, 0.8186, 0.7198], ["O", 0.4946, 0.1127, 0.5118], ["O", 0.5303, 0.3191, 0.462], ["O", 0.6697, 0.5161, 0.4533], ["Al", 0.4881, 0.7992, 0.9131], ["O", 0.8236, 0.4465, 0.5004], ["O", 0.3708, 0.2703, 0.7106], ["O", 0.7254, 0.9444, 0.9531], ["Al", 0.8008, 0.5551, 0.8283], ["O", 0.3228, 0.0736, 0.569], ["Al", 0.2826, 0.6352, 0.8734], ["Al", 0.2556, 0.4747, 0.799], ["Al", 0.5565, 0.2704, 0.9069], ["O", 0.6926, 0.8318, 0.5603], ["P", 0.3077, 0.3947, 0.7124], ["Al", 0.6657, 0.2694, 0.7681], ["P", 0.9848, 0.2334, 0.9204], ["Al", 0.5951, 0.5876, 0.877], ["O", 0.6126, 0.3589, 0.5333], ["O", 0.5831, 0.1332, 0.7616], ["O", 0.6277, 0.6869, 0.4087], ["O", 0.9203, 0.4481, 0.7097], ["O", 0.0021, 0.9329, 0.8392], ["O", 0.4094, 0.2243, 0.8893], ["Al", 0.7774, 0.6012, 0.4893], ["O", 0.7614, 0.2944, 0.7276], ["Al", 0.7692, 0.4658, 0.7349]]}, "structure_after_r2scan": {"lattice_angstrom": [[10.88, 0.0, 0.0], [0.0, 10.88, 0.0], [0.0, 0.0, 34.132]], "sites_fractional": [["Si", 0.0288, 0.0223, 0.3995], ["Si", 0.2339, 0.2238, 0.3945], ["Si", 0.0428, 0.5407, 0.3965], ["Si", 0.2512, 0.7321, 0.3857], ["Si", 0.4315, 0.9497, 0.4003], ["Si", 0.7329, 0.2213, 0.4033], ["Si", 0.5505, 0.5284, 0.4049], ["Si", 0.7584, 0.7139, 0.4039], ["Si", 0.132, 0.3793, 0.3595], ["Si", 0.3705, 0.1111, 0.3569], ["Si", 0.1212, 0.8746, 0.357], ["Si", 0.3958, 0.6114, 0.3556], ["Si", 0.6287, 0.3696, 0.364], ["Si", 0.8816, 0.1294, 0.3617], ["Si", 0.618, 0.9032, 0.3646], ["Si", 0.8853, 0.6231, 0.3568], ["Si", 0.0017, 0.2554, 0.3198], ["Si", 0.2446, 0.9968, 0.3164], ["Si", 0.9975, 0.7542, 0.3171], ["Si", 0.2565, 0.4999, 0.3178], ["Si", 0.5002, 0.2496, 0.3209], ["Si", 0.7515, 0.0068, 0.3206], ["Si", 0.5088, 0.7559, 0.3197], ["Si", 0.7498, 0.4945, 0.3202], ["Si", 0.125, 0.125, 0.2789], ["Si", 0.375, 0.375, 0.2789], ["Si", 0.125, 0.625, 0.2789], ["Si", 0.375, 0.875, 0.2789], ["Si", 0.625, 0.125, 0.2789], ["Si", 0.875, 0.375, 0.2789], ["Si", 0.625, 0.625, 0.2789], ["Si", 0.875, 0.875, 0.2789], ["Si", 0.0, 0.0, 0.2391], ["Si", 0.25, 0.25, 0.2391], ["Si", 0.0, 0.5, 0.2391], ["Si", 0.25, 0.75, 0.2391], ["Si", 0.5, 0.0, 0.2391], ["Si", 0.75, 0.25, 0.2391], ["Si", 0.5, 0.5, 0.2391], ["Si", 0.75, 0.75, 0.2391], ["Si", 0.125, 0.375, 0.1992], ["Si", 0.375, 0.125, 0.1992], ["Si", 0.125, 0.875, 0.1992], ["Si", 0.375, 0.625, 0.1992], ["Si", 0.625, 0.375, 0.1992], ["Si", 0.875, 0.125, 0.1992], ["Si", 0.625, 0.875, 0.1992], ["Si", 0.875, 0.625, 0.1992], ["Si", 0.0, 0.25, 0.1594], ["Si", 0.25, 0.0, 0.1594], ["Si", 0.0, 0.75, 0.1594], ["Si", 0.25, 0.5, 0.1594], ["Si", 0.5, 0.25, 0.1594], ["Si", 0.75, 0.0, 0.1594], ["Si", 0.5, 0.75, 0.1594], ["Si", 0.75, 0.5, 0.1594], ["Si", 0.125, 0.125, 0.1195], ["Si", 0.375, 0.375, 0.1195], ["Si", 0.125, 0.625, 0.1195], ["Si", 0.375, 0.875, 0.1195], ["Si", 0.625, 0.125, 0.1195], ["Si", 0.875, 0.375, 0.1195], ["Si", 0.625, 0.625, 0.1195], ["Si", 0.875, 0.875, 0.1195], ["Si", 0.0028, 0.9995, 0.0792], ["Si", 0.2557, 0.2437, 0.0798], ["Si", 0.0007, 0.4977, 0.0803], ["Si", 0.2513, 0.7517, 0.0786], ["Si", 0.5004, 0.0006, 0.0784], ["Si", 0.7506, 0.2491, 0.0784], ["Si", 0.5015, 0.5001, 0.0799], ["Si", 0.7497, 0.7499, 0.0808], ["Si", 0.1259, 0.3686, 0.0423], ["Si", 0.3878, 0.1309, 0.0362], ["Si", 0.1417, 0.8898, 0.038], ["Si", 0.3743, 0.6219, 0.0396], ["Si", 0.6337, 0.384, 0.0391], ["Si", 0.8662, 0.1135, 0.0382], ["Si", 0.6219, 0.8697, 0.04], ["Si", 0.8785, 0.6278, 0.0421], ["Si", 0.021, 0.2183, 0.0063], ["Si", 0.2468, 0.0382, 0.9928], ["Si", 0.9918, 0.774, 0.008], ["Si", 0.2723, 0.4689, 0.0038], ["Si", 0.4956, 0.2822, 0.9985], ["Si", 0.7662, 0.9587, 0.9975], ["Si", 0.5159, 0.7282, 0.0004], ["Si", 0.7353, 0.5332, 0.0], ["O", 0.9199, 0.7002, 0.8275], ["O", 0.8896, 0.9244, 0.5079], ["O", 0.9884, 0.1178, 0.9026], ["O", 0.0161, 0.5485, 0.9129], ["O", 0.224, 0.0984, 0.8664], ["O", 0.2629, 0.3438, 0.8279], ["O", 0.3089, 0.1425, 0.6334], ["O", 0.7977, 0.4877, 0.9596], ["O", 0.6709, 0.1779, 0.8817], ["O", 0.805, 0.7237, 0.4513], ["Al", 0.9256, 0.3531, 0.8026], ["Al", 0.6275, 0.0196, 0.8705], ["O", 0.9663, 0.4683, 0.8381], ["O", 0.9145, 0.7882, 0.9046], ["P", 0.6913, 0.6904, 0.5481], ["O", 0.4189, 0.1542, 0.8105], ["O", 0.1885, 0.9597, 0.4988], ["O", 0.7842, 0.2903, 0.4449], ["Al", 0.5753, 0.1895, 0.5443], ["Al", 0.8188, 0.897, 0.457], ["Al", 0.0598, 0.0884, 0.8493], ["O", 0.952, 0.2586, 0.9633], ["O", 0.442, 0.9658, 0.7705], ["O", 0.0447, 0.2958, 0.4685], ["O", 0.4927, 0.1854, 0.5889], ["O", 0.3813, 0.3757, 0.9881], ["O", 0.7187, 0.6299, 0.7188], ["O", 0.4337, 0.0038, 0.4443], ["Al", 0.0499, 0.7109, 0.9216], ["O", 0.4189, 0.5023, 0.8202], ["O", 0.9252, 0.2777, 0.6583], ["Al", 0.667, 0.3721, 0.4772], ["Al", 0.3097, 0.0577, 0.5118], ["O", 0.291, 0.2848, 0.5784], ["O", 0.3583, 0.5064, 0.6809], ["Al", 0.3471, 0.0837, 0.9021], ["O", 0.1659, 0.408, 0.7028], ["O", 0.5405, 0.4341, 0.886], ["O", 0.1276, 0.3652, 0.5322], ["P", 0.1087, 0.2507, 0.5061], ["O", 0.1079, 0.5267, 0.7739], ["O", 0.646, 0.6029, 0.5806], ["O", 0.6477, 0.1157, 0.4228], ["O", 0.2845, 0.4914, 0.891], ["O", 0.2371, 0.1986, 0.4984], ["O", 0.026, 0.1446, 0.5207], ["Al", 0.5465, 0.5038, 0.5488], ["Al", 0.1558, 0.4652, 0.9206], ["O", 0.0031, 0.2981, 0.7593], ["O", 0.0303, 0.0857, 0.6369], ["Al", 0.8091, 0.2319, 0.8583], ["O", 0.3006, 0.0344, 0.9481], ["O", 0.1499, 0.1228, 0.7965], ["O", 0.3957, 0.5031, 0.5613], ["O", 0.5093, 0.6497, 0.7506], ["P", 0.5952, 0.6951, 0.7177], ["O", 0.3315, 0.4489, 0.7516], ["O", 0.4224, 0.4899, 0.4315], ["O", 0.877, 0.3205, 0.9004], ["O", 0.3498, 0.4054, 0.4934], ["Al", 0.3357, 0.1412, 0.6839], ["Al", 0.0491, 0.5948, 0.8183], ["O", 0.4567, 0.7915, 0.9617], ["O", 0.4848, 0.9708, 0.8938], ["O", 0.6003, 0.0172, 0.8202], ["Al", 0.3867, 0.3975, 0.8635], ["O", 0.626, 0.631, 0.9874], ["O", 0.6147, 0.4348, 0.7623], ["O", 0.8795, 0.8613, 0.991], ["O", 0.7606, 0.925, 0.8714], ["O", 0.3224, 0.7845, 0.7115], ["O", 0.7658, 0.5428, 0.8795], ["O", 0.7599, 0.2925, 0.8128], ["O", 0.312, 0.2893, 0.4311], ["P", 0.3521, 0.166, 0.5915], ["O", 0.9661, 0.9745, 0.4426], ["Al", 0.8658, 0.4872, 0.9145], ["Al", 0.2691, 0.1845, 0.8243], ["Al", 0.2902, 0.3993, 0.5424], ["O", 0.5611, 0.2492, 0.9567], ["O", 0.1137, 0.6735, 0.7085], ["Al", 0.9039, 0.844, 0.8546], ["O", 0.4288, 0.0201, 0.691], ["O", 0.2472, 0.7216, 0.6501], ["O", 0.184, 0.7385, 0.8973], ["Al", 0.0347, 0.9945, 0.4962], ["P", 0.4022, 0.3693, 0.4544], ["O", 0.9632, 0.504, 0.4345], ["Al", 0.45, 0.9071, 0.723], ["O", 0.955, 0.2116, 0.8352], ["P", 0.963, 0.2026, 0.6228], ["O", 0.0592, 0.7208, 0.9706], ["O", 0.1927, 0.1215, 0.7103], ["O", 0.1997, 0.5109, 0.9656], ["O", 0.1207, 0.8897, 0.6853], ["P", 0.5114, 0.0704, 0.7903], ["O", 0.7349, 0.8654, 0.4015], ["O", 0.1356, 0.1226, 0.4128], ["O", 0.1504, 0.6411, 0.4092], ["O", 0.6064, 0.6301, 0.5137], ["O", 0.2076, 0.615, 0.829], ["P", 0.1922, 0.7711, 0.6889], ["Al", 0.072, 0.0439, 0.6853], ["Al", 0.7677, 0.8458, 0.9187], ["O", 0.8407, 0.4973, 0.7823], ["O", 0.7078, 0.1036, 0.5457], ["Al", 0.9129, 0.3829, 0.4617], ["Al", 0.3809, 0.6582, 0.6724], ["Al", 0.5659, 0.0606, 0.4643], ["O", 0.5364, 0.6742, 0.6765], ["O", 0.1279, 0.1304, 0.9884], ["Al", 0.5421, 0.5471, 0.7904], ["O", 0.6452, 0.7423, 0.9077], ["O", 0.6807, 0.9519, 0.4797], ["Al", 0.0888, 0.1618, 0.7518], ["Al", 0.7418, 0.9597, 0.529], ["O", 0.9684, 0.117, 0.7174], ["O", 0.6454, 0.6114, 0.8249], ["O", 0.3435, 0.8301, 0.4084], ["O", 0.4443, 0.6897, 0.88], ["O", 0.8158, 0.6682, 0.5291], ["Al", 0.9171, 0.291, 0.7121], ["Al", 0.0658, 0.521, 0.7243], ["O", 0.1093, 0.3115, 0.9127], ["O", 0.5976, 0.8353, 0.7217], ["O", 0.4813, 0.1076, 0.5084], ["O", 0.5258, 0.3012, 0.4575], ["O", 0.648, 0.5108, 0.4485], ["Al", 0.4934, 0.8087, 0.9131], ["O", 0.809, 0.4484, 0.4953], ["O", 0.3693, 0.2901, 0.7005], ["O", 0.7201, 0.9612, 0.9513], ["Al", 0.8106, 0.569, 0.829], ["O", 0.3131, 0.0598, 0.5647], ["Al", 0.2875, 0.648, 0.8736], ["Al", 0.2632, 0.4853, 0.7982], ["Al", 0.5593, 0.2822, 0.9075], ["O", 0.6748, 0.8283, 0.5553], ["P", 0.3064, 0.4112, 0.7093], ["Al", 0.6706, 0.2857, 0.7687], ["P", 0.9888, 0.2448, 0.9202], ["Al", 0.603, 0.5994, 0.8776], ["O", 0.6008, 0.355, 0.5288], ["O", 0.5847, 0.1513, 0.7619], ["O", 0.619, 0.6652, 0.3997], ["O", 0.9222, 0.4669, 0.7097], ["O", 0.0047, 0.9475, 0.838], ["O", 0.4125, 0.2356, 0.8887], ["Al", 0.7539, 0.5987, 0.483], ["O", 0.7664, 0.3097, 0.728], ["Al", 0.7723, 0.4822, 0.736]]}, "definitions": "The barrier for holes is the channel's valence edge less the insulator's, and that for electrons is the insulator's conduction edge less the channel's. By our own rule, the glass's valence edge passes over one filled level for every 20 anions, which in oxides usually puts it 0.2 to 0.7 eV under the highest, and with nitrogen can put it further. Its conduction edge passes over up to as many empty levels that are spread over fewer than ten atoms.", "run_times": ["r²SCAN and HSE06 on the channel's crystal in our DFT code (8 atoms): 26 s on 16 vCPUs (Intel Xeon).", "melt, quench and vibrations of the glass with PET-MAD, 6 runs (119 atoms): 1,137 to 1,260 s each on 4 vCPUs (Intel Xeon).", "r²SCAN relaxation of the glass in our DFT code, 6 runs (119 atoms): 108 to 383 s each on 16 vCPUs (AMD EPYC, Intel Xeon).", "levels of the glass in our DFT code, once with HSE06 and twice with dielectric-dependent PBE0, 6 runs (119 atoms): 293 to 445 s each on 16 vCPUs (AMD EPYC).", "melt and quench of the insulator on the channel with PET-MAD, 10 runs (239 atoms): 562 to 1,714 s each on 16 vCPUs (AMD EPYC, Intel Xeon).", "r²SCAN relaxation of the stack in our DFT code, 10 runs (239 atoms): 91 to 303 s each on 16 vCPUs (AMD EPYC, Intel Xeon)."]}